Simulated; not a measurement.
{"series": "Core levels after adsorption of compounds of Ti on bare MgO(100)", "what_changes": "the ligands", "about": "These values are gathered from the members' own records, and the series may have further members that aren't given here. A pair of members is compared in the methods that have both. The methods disagree on it if two put it in opposite orders, each by more than any stated margin, and it's otherwise too close to tell if one is within that margin. Signs are counted likewise. A percentage is null where the mean size is within the margin. Agreement between methods doesn't show that they're right.", "quantities": [{"quantity": "shift from the substrate's own line, of a surface atom that the species has changed, in eV", "methods_and_checks": ["Plane-wave PAW DFT in VASP 6.6.1, as the difference of total energies with and without a core hole, corrected on a surface for the hole's periodic images. Each functional takes the same structure, which r²SCAN+rVV10 in our DFT code relaxed, mostly from a learned potential's proposal. Each element's binding energies are tied to one measured line, so the functionals' agreement on their size shows little, and it's their changes between members that test them. The runs have a frozen core, and on our test molecules r²SCAN's 2p shifts of Al, Si, P and S were on average 6 to 7% larger than all-electron PySCF's, by up to 0.6 eV, and some metals' were off by as large a share or more. A small shift whose initial- and final-state parts nearly cancel can be off by a larger one. A member with unlike atoms of an element gives the sort that its note names. Unless the quantity names an element, that atom can be of another element from one member to the next, as the one that binds comes first. Outside metals each face has its own zero, its vacuum level, so a change of binding energy between faces includes that of their potentials, and spectra wouldn't show it as it stands. Members can differ in their site and coverage, and their own records have the known errors."], "members": [{"member": "TiCl4", "note": "2p3/2 of surface Mg bonded to 5 O, and to Cl of the species; its sort is unchecked against measurements", "r²SCAN": 0.89, "HSE06": 0.93, "PBEsol": 0.85}, {"member": "Ti(NMe2)4", "note": "2p3/2 of surface Mg bonded to 5 O, and to N of the species; its sort is unchecked against measurements", "r²SCAN": 0.37, "HSE06": 0.43, "PBEsol": 0.34}, {"member": "Ti(OiPr)4", "note": "2p3/2 of surface Mg bonded to 5 O, and to O of the species; its sort is unchecked against measurements", "r²SCAN": 0.61, "HSE06": 0.66, "PBEsol": 0.59}], "agreement": {"margin": 0.1, "all methods": {"on_each_member's_sign": {"agree": 3, "disagree": 0}, "on_each_pair's_order": {"agree": 3, "disagree": 0}}, "HSE06 against r²SCAN": {"on_each_member's_sign": {"agree": 3, "disagree": 0}, "on_each_pair's_order": {"agree": 3, "disagree": 0}, "mean_difference": 0.05, "mean_absolute_difference_as_percent_of_the_mean_size": 8.0, "mean_absolute_difference_in_changes_between_members_as_percent_of_their_mean_size": 3.8}, "PBEsol against r²SCAN": {"on_each_member's_sign": {"agree": 3, "disagree": 0}, "on_each_pair's_order": {"agree": 3, "disagree": 0}, "mean_difference": -0.03, "mean_absolute_difference_as_percent_of_the_mean_size": 4.8, "mean_absolute_difference_in_changes_between_members_as_percent_of_their_mean_size": 3.8}}}, {"quantity": "Ti 2p3/2 binding energy from the clean face's vacuum level, in eV", "methods_and_checks": ["Plane-wave PAW DFT in VASP 6.6.1, as the difference of total energies with and without a core hole, corrected on a surface for the hole's periodic images. Each functional takes the same structure, which r²SCAN+rVV10 in our DFT code relaxed, mostly from a learned potential's proposal. Each element's binding energies are tied to one measured line, so the functionals' agreement on their size shows little, and it's their changes between members that test them. The runs have a frozen core, and on our test molecules r²SCAN's 2p shifts of Al, Si, P and S were on average 6 to 7% larger than all-electron PySCF's, by up to 0.6 eV, and some metals' were off by as large a share or more. A small shift whose initial- and final-state parts nearly cancel can be off by a larger one. A member with unlike atoms of an element gives the sort that its note names. Unless the quantity names an element, that atom can be of another element from one member to the next, as the one that binds comes first. Outside metals each face has its own zero, its vacuum level, so a change of binding energy between faces includes that of their potentials, and spectra wouldn't show it as it stands. Members can differ in their site and coverage, and their own records have the known errors."], "members": [{"member": "Ti(NMe2)4", "note": "2p3/2 of Ti in Ti(NMe2)4, bonded to 4 N, and to O of the surface; its sort is unchecked against measurements", "r²SCAN": 460.69, "HSE06": 460.72, "PBEsol": 460.38}, {"member": "Ti(OiPr)4", "note": "2p3/2 of Ti in Ti(OiPr)4, bonded to 4 O, and to O of the surface; its own record has a doubt; its sort is unchecked against measurements. Its energy was slow to settle, probably as electrons drifted into a level that the hole pulls down, so every functional's value may include some or all of that transfer.", "HSE06": 462.05, "PBEsol": 461.43}]}, {"quantity": "shift of the named atom's line from the free molecule's, in eV", "methods_and_checks": ["Plane-wave PAW DFT in VASP 6.6.1, as the difference of total energies with and without a core hole, corrected on a surface for the hole's periodic images. Each functional takes the same structure, which r²SCAN+rVV10 in our DFT code relaxed, mostly from a learned potential's proposal. Each element's binding energies are tied to one measured line, so the functionals' agreement on their size shows little, and it's their changes between members that test them. The runs have a frozen core, and on our test molecules r²SCAN's 2p shifts of Al, Si, P and S were on average 6 to 7% larger than all-electron PySCF's, by up to 0.6 eV, and some metals' were off by as large a share or more. A small shift whose initial- and final-state parts nearly cancel can be off by a larger one. A member with unlike atoms of an element gives the sort that its note names. Unless the quantity names an element, that atom can be of another element from one member to the next, as the one that binds comes first. Outside metals each face has its own zero, its vacuum level, so a change of binding energy between faces includes that of their potentials, and spectra wouldn't show it as it stands. Members can differ in their site and coverage, and their own records have the known errors."], "members": [{"member": "Ti(NMe2)4", "note": "2p3/2 of Ti in Ti(NMe2)4, bonded to 4 N, and to O of the surface; counted from free Ti(NMe2)4's Ti bonded to 4 N; its sort is unchecked against measurements", "r²SCAN": 0.12, "HSE06": 0.16, "PBEsol": 0.08}, {"member": "Ti(OiPr)4", "note": "2p3/2 of Ti in Ti(OiPr)4, bonded to 4 O, and to O of the surface; counted from free Ti(OiPr)4's Ti bonded to 4 O; its own record has a doubt; its sort is unchecked against measurements. Its energy was slow to settle, probably as electrons drifted into a level that the hole pulls down, so every functional's value may include some or all of that transfer.", "HSE06": -0.42, "PBEsol": -0.55}]}, {"quantity": "C 1s binding energy from the clean face's vacuum level, in eV", "methods_and_checks": ["Plane-wave PAW DFT in VASP 6.6.1, as the difference of total energies with and without a core hole, corrected on a surface for the hole's periodic images. Each functional takes the same structure, which r²SCAN+rVV10 in our DFT code relaxed, mostly from a learned potential's proposal. Each element's binding energies are tied to one measured line, so the functionals' agreement on their size shows little, and it's their changes between members that test them. The runs have a frozen core, and on our test molecules r²SCAN's 2p shifts of Al, Si, P and S were on average 6 to 7% larger than all-electron PySCF's, by up to 0.6 eV, and some metals' were off by as large a share or more. A small shift whose initial- and final-state parts nearly cancel can be off by a larger one. A member with unlike atoms of an element gives the sort that its note names. Unless the quantity names an element, that atom can be of another element from one member to the next, as the one that binds comes first. Outside metals each face has its own zero, its vacuum level, so a change of binding energy between faces includes that of their potentials, and spectra wouldn't show it as it stands. Members can differ in their site and coverage, and their own records have the known errors."], "members": [{"member": "Ti(NMe2)4", "note": "1s of C in Ti(NMe2)4, bonded to 3 H and N; its sort is unchecked against measurements", "r²SCAN": 290.12, "HSE06": 290.13, "PBEsol": 290.1}, {"member": "Ti(OiPr)4", "note": "1s of C in Ti(OiPr)4, bonded to H, O and 2 C; its sort is unchecked against measurements", "r²SCAN": 290.79, "HSE06": 290.83, "PBEsol": 290.78}], "agreement": {"margin": 0.1, "all methods": {"on_each_member's_sign": {"agree": 2, "disagree": 0}, "on_each_pair's_order": {"agree": 1, "disagree": 0}}, "HSE06 against r²SCAN": {"on_each_member's_sign": {"agree": 2, "disagree": 0}, "on_each_pair's_order": {"agree": 1, "disagree": 0}, "mean_difference": 0.025, "mean_absolute_difference_as_percent_of_the_mean_size": 0.0, "mean_absolute_difference_in_changes_between_members_as_percent_of_their_mean_size": 4.5}, "PBEsol against r²SCAN": {"on_each_member's_sign": {"agree": 2, "disagree": 0}, "on_each_pair's_order": {"agree": 1, "disagree": 0}, "mean_difference": -0.015, "mean_absolute_difference_as_percent_of_the_mean_size": 0.0, "mean_absolute_difference_in_changes_between_members_as_percent_of_their_mean_size": 1.5}}}]}